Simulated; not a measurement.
{"series": "A free film of polar orthorhombic (Pca2₁) Hf0.5Zr0.5O2 with (001) faces, 2 layers of cations thick, at its crystal's own lattice", "what_changes": "what cancels the polarisation's bound charge", "about": "These values are gathered from the members' own records, and the series may have further members that aren't given here. A pair of members is compared in the methods that have both. The methods disagree on it if two put it in opposite orders, each by more than any stated margin, and it's otherwise too close to tell if one is within that margin. Signs are counted likewise. A percentage is null where the mean size is within the margin. Agreement between methods doesn't show that they're right.", "quantities": [{"quantity": "the film's gap, in eV", "methods_and_checks": [{"for": ["nothing"], "about": "Single points, in VASP unless another code is named, on r²SCAN+rVV10 structures that the learned potential PET-MAD searched, at 0 K with static nuclei. One-shot HSE06 is HSE06's energy and levels on r²SCAN+rVV10's orbitals, without self-consistency. The crystals' ionisation energies in HSE06, one-shot or self-consistent, against 9 from photoemission on oxides and GaN: 7% off on average (our mark is 10%), and 3 are too large in size; the changes between them are 71% off (mark 50%), and 24 of 27 go the right way. This missed our marks. A search with twice the effort, from another seed, found a lower form, by over 0.02 J/m², in 0 of 40 bare films that keep their phase. The largest gain was 0.00 J/m², or 0% of their mean surface energy. The records give the forms so found, but a film with no such start may have missed as much. One-shot gaps are wider than self-consistent ones by 10% in TiO2, 32% in CeO2, and within 5% of them in our other compounds that had both."}, {"for": ["1 × (F⁻ added on the polarisation's positive face and O replaced by F on its negative one)"], "about": "Single points, in VASP unless another code is named, on r²SCAN+rVV10 structures that the learned potential PET-MAD searched, at 0 K with static nuclei. One-shot HSE06 is HSE06's energy and levels on r²SCAN+rVV10's orbitals, without self-consistency. The crystals' ionisation energies in HSE06, one-shot or self-consistent, against 9 from photoemission on oxides and GaN: 7% off on average (our mark is 10%), and 3 are too large in size; the changes between them are 71% off (mark 50%), and 24 of 27 go the right way. This missed our marks. A search with twice the effort, from another seed, found a lower form, by over 0.02 J/m², in 3 of 34 films with an ending or moved ions that keep their phase. The largest gain was 0.09 J/m², or 8% of their mean surface energy. The records give the forms so found, but a film with no such start may have missed as much. One-shot gaps are wider than self-consistent ones by 10% in TiO2, 32% in CeO2, and within 5% of them in our other compounds that had both."}, {"for": ["1 × (OH⁻ added on the polarisation's positive face and H⁺ added on its negative one)"], "about": "Single points, in VASP unless another code is named, on r²SCAN+rVV10 structures that the learned potential PET-MAD searched, at 0 K with static nuclei. One-shot HSE06 is HSE06's energy and levels on r²SCAN+rVV10's orbitals, without self-consistency. The crystals' ionisation energies in HSE06, one-shot or self-consistent, against 9 from photoemission on oxides and GaN: 7% off on average (our mark is 10%), and 3 are too large in size; the changes between them are 71% off (mark 50%), and 24 of 27 go the right way. This missed our marks. A search with twice the effort, from another seed, found a lower form, by over 0.02 J/m², in 3 of 34 films with an ending or moved ions that keep their phase. The largest gain was 0.09 J/m², or 8% of their mean surface energy. The records give the forms so found, but a film with no such start may have missed as much. With hydrogen on the faces, the levels depend on which of several nearly tied arrangements is lowest. In 33 of our first 94 watered films with several forms, those within 0.1 eV of each other differed by over 0.5 eV in the vacuum's step, and by up to 1.9 eV, or 30% of an ionisation energy. One-shot gaps are wider than self-consistent ones by 10% in TiO2, 32% in CeO2, and within 5% of them in our other compounds that had both."}], "members": [{"member": "nothing", "note": "It has left its phase, as it was cut.", "r²SCAN+rVV10": 4.59, "one-shot HSE06": 5.82, "HSE06": 5.71}, {"member": "1 × (F⁻ added on the polarisation's positive face and O replaced by F on its negative one)", "note": "A film that we count as having left this phase is 0.07 J/m² lower in r²SCAN+rVV10. Its polar shift is only rough, and can be off by up to 40% of the crystal's. It's taken from its middle cations' bonded anions alone, as the film is too thin or too rearranged for their whole cages.", "r²SCAN+rVV10": 4.2, "one-shot HSE06": 5.45, "HSE06": 5.33}, {"member": "1 × (OH⁻ added on the polarisation's positive face and H⁺ added on its negative one)", "note": "A film that we count as having left this phase is 0.01 J/m² lower in r²SCAN+rVV10. Its polar shift is only rough, and can be off by up to 40% of the crystal's. It's taken from its middle cations' bonded anions alone, as the film is too thin or too rearranged for their whole cages.", "r²SCAN+rVV10": 4.07, "one-shot HSE06": 5.24, "HSE06": 5.14}], "agreement": {"margin": 0.05, "all methods": {"on_each_member's_sign": {"agree": 3, "disagree": 0}, "on_each_pair's_order": {"agree": 3, "disagree": 0}}, "one-shot HSE06 against r²SCAN+rVV10": {"on_each_member's_sign": {"agree": 3, "disagree": 0}, "on_each_pair's_order": {"agree": 3, "disagree": 0}, "mean_difference": 1.22, "mean_absolute_difference_as_percent_of_the_mean_size": 28.4, "mean_absolute_difference_in_changes_between_members_as_percent_of_their_mean_size": 15.4}, "HSE06 against r²SCAN+rVV10": {"on_each_member's_sign": {"agree": 3, "disagree": 0}, "on_each_pair's_order": {"agree": 3, "disagree": 0}, "mean_difference": 1.11, "mean_absolute_difference_as_percent_of_the_mean_size": 25.8, "mean_absolute_difference_in_changes_between_members_as_percent_of_their_mean_size": 11.5}}}, {"quantity": "the crystal's ionisation energy through the film's faces, as their mean, in eV", "methods_and_checks": [{"for": ["nothing"], "about": "Single points, in VASP unless another code is named, on r²SCAN+rVV10 structures that the learned potential PET-MAD searched, at 0 K with static nuclei. One-shot HSE06 is HSE06's energy and levels on r²SCAN+rVV10's orbitals, without self-consistency. The crystals' ionisation energies in HSE06, one-shot or self-consistent, against 9 from photoemission on oxides and GaN: 7% off on average (our mark is 10%), and 3 are too large in size; the changes between them are 71% off (mark 50%), and 24 of 27 go the right way. This missed our marks. A search with twice the effort, from another seed, found a lower form, by over 0.02 J/m², in 0 of 40 bare films that keep their phase. The largest gain was 0.00 J/m², or 0% of their mean surface energy. The records give the forms so found, but a film with no such start may have missed as much. One-shot gaps are wider than self-consistent ones by 10% in TiO2, 32% in CeO2, and within 5% of them in our other compounds that had both."}, {"for": ["1 × (F⁻ added on the polarisation's positive face and O replaced by F on its negative one)"], "about": "Single points, in VASP unless another code is named, on r²SCAN+rVV10 structures that the learned potential PET-MAD searched, at 0 K with static nuclei. One-shot HSE06 is HSE06's energy and levels on r²SCAN+rVV10's orbitals, without self-consistency. The crystals' ionisation energies in HSE06, one-shot or self-consistent, against 9 from photoemission on oxides and GaN: 7% off on average (our mark is 10%), and 3 are too large in size; the changes between them are 71% off (mark 50%), and 24 of 27 go the right way. This missed our marks. A search with twice the effort, from another seed, found a lower form, by over 0.02 J/m², in 3 of 34 films with an ending or moved ions that keep their phase. The largest gain was 0.09 J/m², or 8% of their mean surface energy. The records give the forms so found, but a film with no such start may have missed as much. One-shot gaps are wider than self-consistent ones by 10% in TiO2, 32% in CeO2, and within 5% of them in our other compounds that had both."}, {"for": ["1 × (OH⁻ added on the polarisation's positive face and H⁺ added on its negative one)"], "about": "Single points, in VASP unless another code is named, on r²SCAN+rVV10 structures that the learned potential PET-MAD searched, at 0 K with static nuclei. One-shot HSE06 is HSE06's energy and levels on r²SCAN+rVV10's orbitals, without self-consistency. The crystals' ionisation energies in HSE06, one-shot or self-consistent, against 9 from photoemission on oxides and GaN: 7% off on average (our mark is 10%), and 3 are too large in size; the changes between them are 71% off (mark 50%), and 24 of 27 go the right way. This missed our marks. A search with twice the effort, from another seed, found a lower form, by over 0.02 J/m², in 3 of 34 films with an ending or moved ions that keep their phase. The largest gain was 0.09 J/m², or 8% of their mean surface energy. The records give the forms so found, but a film with no such start may have missed as much. With hydrogen on the faces, the levels depend on which of several nearly tied arrangements is lowest. In 33 of our first 94 watered films with several forms, those within 0.1 eV of each other differed by over 0.5 eV in the vacuum's step, and by up to 1.9 eV, or 30% of an ionisation energy. One-shot gaps are wider than self-consistent ones by 10% in TiO2, 32% in CeO2, and within 5% of them in our other compounds that had both."}], "members": [{"member": "nothing", "note": "It has left its phase, as it was cut."}, {"member": "1 × (F⁻ added on the polarisation's positive face and O replaced by F on its negative one)", "note": "A film that we count as having left this phase is 0.07 J/m² lower in r²SCAN+rVV10. Its polar shift is only rough, and can be off by up to 40% of the crystal's. It's taken from its middle cations' bonded anions alone, as the film is too thin or too rearranged for their whole cages.", "r²SCAN+rVV10": 7.76, "one-shot HSE06": 8.52, "HSE06": 8.54}, {"member": "1 × (OH⁻ added on the polarisation's positive face and H⁺ added on its negative one)", "note": "A film that we count as having left this phase is 0.01 J/m² lower in r²SCAN+rVV10. Its polar shift is only rough, and can be off by up to 40% of the crystal's. It's taken from its middle cations' bonded anions alone, as the film is too thin or too rearranged for their whole cages.", "r²SCAN+rVV10": 6.79, "one-shot HSE06": 7.55, "HSE06": 7.53}], "agreement": {"margin": 0.05, "all methods": {"on_each_member's_sign": {"agree": 2, "disagree": 0}, "on_each_pair's_order": {"agree": 1, "disagree": 0}}, "one-shot HSE06 against r²SCAN+rVV10": {"on_each_member's_sign": {"agree": 2, "disagree": 0}, "on_each_pair's_order": {"agree": 1, "disagree": 0}, "mean_difference": 0.76, "mean_absolute_difference_as_percent_of_the_mean_size": 10.4, "mean_absolute_difference_in_changes_between_members_as_percent_of_their_mean_size": 0.0}, "HSE06 against r²SCAN+rVV10": {"on_each_member's_sign": {"agree": 2, "disagree": 0}, "on_each_pair's_order": {"agree": 1, "disagree": 0}, "mean_difference": 0.76, "mean_absolute_difference_as_percent_of_the_mean_size": 10.4, "mean_absolute_difference_in_changes_between_members_as_percent_of_their_mean_size": 4.1}}}, {"quantity": "the mean surface stress, in N/m", "methods_and_checks": [{"for": ["nothing"], "about": "Single points, in VASP unless another code is named, on r²SCAN+rVV10 structures that the learned potential PET-MAD searched, at 0 K with static nuclei. One-shot HSE06 is HSE06's energy and levels on r²SCAN+rVV10's orbitals, without self-consistency. It hasn't been checked against measurements. A search with twice the effort, from another seed, found a lower form, by over 0.02 J/m², in 0 of 40 bare films that keep their phase. The largest gain was 0.00 J/m², or 0% of their mean surface energy. The records give the forms so found, but a film with no such start may have missed as much."}, {"for": ["1 × (F⁻ added on the polarisation's positive face and O replaced by F on its negative one)", "1 × (OH⁻ added on the polarisation's positive face and H⁺ added on its negative one)"], "about": "Single points, in VASP unless another code is named, on r²SCAN+rVV10 structures that the learned potential PET-MAD searched, at 0 K with static nuclei. One-shot HSE06 is HSE06's energy and levels on r²SCAN+rVV10's orbitals, without self-consistency. It hasn't been checked against measurements. A search with twice the effort, from another seed, found a lower form, by over 0.02 J/m², in 3 of 34 films with an ending or moved ions that keep their phase. The largest gain was 0.09 J/m², or 8% of their mean surface energy. The records give the forms so found, but a film with no such start may have missed as much."}], "members": [{"member": "nothing", "note": "It has left its phase, as it was cut."}, {"member": "1 × (F⁻ added on the polarisation's positive face and O replaced by F on its negative one)", "note": "A film that we count as having left this phase is 0.07 J/m² lower in r²SCAN+rVV10. Its polar shift is only rough, and can be off by up to 40% of the crystal's. It's taken from its middle cations' bonded anions alone, as the film is too thin or too rearranged for their whole cages.", "r²SCAN+rVV10": -0.5}, {"member": "1 × (OH⁻ added on the polarisation's positive face and H⁺ added on its negative one)", "note": "A film that we count as having left this phase is 0.01 J/m² lower in r²SCAN+rVV10. Its polar shift is only rough, and can be off by up to 40% of the crystal's. It's taken from its middle cations' bonded anions alone, as the film is too thin or too rearranged for their whole cages.", "r²SCAN+rVV10": 0.23}]}, {"quantity": "the vacuum's level beside the polarisation's negative face, over that beside its positive one, in eV", "methods_and_checks": [{"for": ["nothing"], "about": "Single points, in VASP unless another code is named, on r²SCAN+rVV10 structures that the learned potential PET-MAD searched, at 0 K with static nuclei. One-shot HSE06 is HSE06's energy and levels on r²SCAN+rVV10's orbitals, without self-consistency. It hasn't been checked against measurements. A search with twice the effort, from another seed, found a lower form, by over 0.02 J/m², in 0 of 40 bare films that keep their phase. The largest gain was 0.00 J/m², or 0% of their mean surface energy. The records give the forms so found, but a film with no such start may have missed as much."}, {"for": ["1 × (F⁻ added on the polarisation's positive face and O replaced by F on its negative one)"], "about": "Single points, in VASP unless another code is named, on r²SCAN+rVV10 structures that the learned potential PET-MAD searched, at 0 K with static nuclei. One-shot HSE06 is HSE06's energy and levels on r²SCAN+rVV10's orbitals, without self-consistency. It hasn't been checked against measurements. A search with twice the effort, from another seed, found a lower form, by over 0.02 J/m², in 3 of 34 films with an ending or moved ions that keep their phase. The largest gain was 0.09 J/m², or 8% of their mean surface energy. The records give the forms so found, but a film with no such start may have missed as much."}, {"for": ["1 × (OH⁻ added on the polarisation's positive face and H⁺ added on its negative one)"], "about": "Single points, in VASP unless another code is named, on r²SCAN+rVV10 structures that the learned potential PET-MAD searched, at 0 K with static nuclei. One-shot HSE06 is HSE06's energy and levels on r²SCAN+rVV10's orbitals, without self-consistency. It hasn't been checked against measurements. A search with twice the effort, from another seed, found a lower form, by over 0.02 J/m², in 3 of 34 films with an ending or moved ions that keep their phase. The largest gain was 0.09 J/m², or 8% of their mean surface energy. The records give the forms so found, but a film with no such start may have missed as much. With hydrogen on the faces, the levels depend on which of several nearly tied arrangements is lowest. In 33 of our first 94 watered films with several forms, those within 0.1 eV of each other differed by over 0.5 eV in the vacuum's step, and by up to 1.9 eV, or 30% of an ionisation energy."}], "members": [{"member": "nothing", "note": "It has left its phase, as it was cut.", "r²SCAN+rVV10": 0.0, "r²SCAN": 0.0, "PBEsol": 0.0, "LDA": 0.0}, {"member": "1 × (F⁻ added on the polarisation's positive face and O replaced by F on its negative one)", "note": "A film that we count as having left this phase is 0.07 J/m² lower in r²SCAN+rVV10. Its polar shift is only rough, and can be off by up to 40% of the crystal's. It's taken from its middle cations' bonded anions alone, as the film is too thin or too rearranged for their whole cages.", "r²SCAN+rVV10": -0.03, "r²SCAN": -0.03, "PBEsol": -0.04, "LDA": -0.03}, {"member": "1 × (OH⁻ added on the polarisation's positive face and H⁺ added on its negative one)", "note": "A film that we count as having left this phase is 0.01 J/m² lower in r²SCAN+rVV10. Its polar shift is only rough, and can be off by up to 40% of the crystal's. It's taken from its middle cations' bonded anions alone, as the film is too thin or too rearranged for their whole cages.", "r²SCAN+rVV10": -0.38, "r²SCAN": -0.38, "PBEsol": -0.41, "LDA": -0.43}], "agreement": {"margin": 0.05, "all methods": {"on_each_member's_sign": {"agree": 1, "disagree": 0, "too_close_to_tell": 2}, "on_each_pair's_order": {"agree": 2, "disagree": 0, "too_close_to_tell": 1}}, "r²SCAN against r²SCAN+rVV10": {"on_each_member's_sign": {"agree": 1, "disagree": 0, "too_close_to_tell": 2}, "on_each_pair's_order": {"agree": 2, "disagree": 0, "too_close_to_tell": 1}, "mean_difference": 0.0, "mean_absolute_difference_as_percent_of_the_mean_size": 0.0, "mean_absolute_difference_in_changes_between_members_as_percent_of_their_mean_size": 0.0}, "PBEsol against r²SCAN+rVV10": {"on_each_member's_sign": {"agree": 1, "disagree": 0, "too_close_to_tell": 2}, "on_each_pair's_order": {"agree": 2, "disagree": 0, "too_close_to_tell": 1}, "mean_difference": -0.0133, "mean_absolute_difference_as_percent_of_the_mean_size": 9.8, "mean_absolute_difference_in_changes_between_members_as_percent_of_their_mean_size": 7.9}, "LDA against r²SCAN+rVV10": {"on_each_member's_sign": {"agree": 1, "disagree": 0, "too_close_to_tell": 2}, "on_each_pair's_order": {"agree": 2, "disagree": 0, "too_close_to_tell": 1}, "mean_difference": -0.0167, "mean_absolute_difference_as_percent_of_the_mean_size": 12.2, "mean_absolute_difference_in_changes_between_members_as_percent_of_their_mean_size": 13.2}}}, {"quantity": "the polar shift in the film's middle, as a percentage of the crystal's", "methods_and_checks": [{"for": ["nothing"], "about": "Single points, in VASP unless another code is named, on r²SCAN+rVV10 structures that the learned potential PET-MAD searched, at 0 K with static nuclei. One-shot HSE06 is HSE06's energy and levels on r²SCAN+rVV10's orbitals, without self-consistency. It hasn't been checked against measurements. A search with twice the effort, from another seed, found a lower form, by over 0.02 J/m², in 0 of 40 bare films that keep their phase. The largest gain was 0.00 J/m², or 0% of their mean surface energy. The records give the forms so found, but a film with no such start may have missed as much."}, {"for": ["1 × (F⁻ added on the polarisation's positive face and O replaced by F on its negative one)"], "about": "Single points, in VASP unless another code is named, on r²SCAN+rVV10 structures that the learned potential PET-MAD searched, at 0 K with static nuclei. One-shot HSE06 is HSE06's energy and levels on r²SCAN+rVV10's orbitals, without self-consistency. It hasn't been checked against measurements. A search with twice the effort, from another seed, found a lower form, by over 0.02 J/m², in 3 of 34 films with an ending or moved ions that keep their phase. The largest gain was 0.09 J/m², or 8% of their mean surface energy. The records give the forms so found, but a film with no such start may have missed as much."}, {"for": ["1 × (OH⁻ added on the polarisation's positive face and H⁺ added on its negative one)"], "about": "Single points, in VASP unless another code is named, on r²SCAN+rVV10 structures that the learned potential PET-MAD searched, at 0 K with static nuclei. One-shot HSE06 is HSE06's energy and levels on r²SCAN+rVV10's orbitals, without self-consistency. It hasn't been checked against measurements. A search with twice the effort, from another seed, found a lower form, by over 0.02 J/m², in 3 of 34 films with an ending or moved ions that keep their phase. The largest gain was 0.09 J/m², or 8% of their mean surface energy. The records give the forms so found, but a film with no such start may have missed as much. With hydrogen on the faces, the levels depend on which of several nearly tied arrangements is lowest. In 33 of our first 94 watered films with several forms, those within 0.1 eV of each other differed by over 0.5 eV in the vacuum's step, and by up to 1.9 eV, or 30% of an ionisation energy."}], "members": [{"member": "nothing", "note": "It has left its phase, as it was cut."}, {"member": "1 × (F⁻ added on the polarisation's positive face and O replaced by F on its negative one)", "note": "A film that we count as having left this phase is 0.07 J/m² lower in r²SCAN+rVV10. Its polar shift is only rough, and can be off by up to 40% of the crystal's. It's taken from its middle cations' bonded anions alone, as the film is too thin or too rearranged for their whole cages."}, {"member": "1 × (OH⁻ added on the polarisation's positive face and H⁺ added on its negative one)", "note": "A film that we count as having left this phase is 0.01 J/m² lower in r²SCAN+rVV10. Its polar shift is only rough, and can be off by up to 40% of the crystal's. It's taken from its middle cations' bonded anions alone, as the film is too thin or too rearranged for their whole cages."}]}]}